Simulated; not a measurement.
{"formula": "Cs3Re2OCl10", "space_group": "I4/mmm", "property": "altermagnetism and spin splitting", "method": {"name": "r²SCAN+rVV10", "program": "dft", "known_error": "Its classing of a given order agreed with a second analysis for all 137 antiferromagnets in our tests, so it is as sure as the calculated order and structure."}, "notes": ["The values leave out spin–orbit coupling.", "The remaining notes are on the crystal's structure and ground state.", "Without a U, the gap in r²SCAN+rVV10 of a compound with moments on an open d shell can be several times too narrow.", "The magnetic orders were compared without spin–orbit coupling, which is strong on Re, and can change which is lowest.", "r²SCAN+rVV10 can choose the wrong magnetic order, or give one to a crystal that really has none."], "caution": "The crystal's structure or ground state is in some doubt; see the notes after the results.", "structure": {"cell": {"a": 7.38, "c": 17.305}, "sites": [["Cs", "2a", 0, 0, 0], ["Cs", "4d", 0, 0.5, 0.25], ["Re", "4e", 0, 0, 0.3938], ["O", "2b", 0, 0, 0.5], ["Cl", "4e", 0, 0, 0.2555], ["Cl", "16m", 0.2257, 0.2257, 0.3891]], "relaxed_in": "r²SCAN+rVV10", "starting_structure": "a measured one from the Crystallography Open Database"}, "values": {"is_altermagnet": false, "largest_spin_moment_within_a_sphere_μB": 1.02}, "ground_state": {"method": "r²SCAN+rVV10", "program": "dft", "energy_above_hull_meV_per_atom": 45, "magnetic_order": "antiferromagnetic"}, "notes_on_the_results": {"notes": ["In the calculated order, spins are opposed in all of the Re–Re pairs at 3.68 Å. The real crystal's pattern can be another.", "It isn't an altermagnet, since a translation takes one spin's atoms to the other's, which makes the two spins' bands the same at every k-point. None of the orders that were searched is one.", "The remaining notes are on the crystal's structure and ground state.", "A distortion to a lower symmetry shifts atoms by up to 0.03 Å, which is averaged out in the structure that is given.", "The ground state's band edges weren't searched for again with spin–orbit coupling, so its gap with that may be too wide."]}}